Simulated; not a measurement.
{"formula": "Sr4LaY3Te8", "space_group": "R-3m", "property": "band gap", "method": {"name": "HSE06, without phonons or spin–orbit coupling, but for the values that name the coupling", "program": "dft", "known_error": "In our tests HSE06 closed several narrow gaps, of up to 0.3 eV, and an optical one of 0.75 eV. A zero can also be false where the real crystal has a lower symmetry."}, "notes": ["The calculation keeps the crystal's symmetry, so it could miss a gap that needs orbitals or charges to order, or atoms to pair."], "values": {"band_gap_eV": 0.0, "band_gap_with_spin_orbit_eV": 0.0}, "structure": {"cell": {"a": 8.997, "c": 22.595}, "sites": [["Sr", "3a", 0, 0, 0], ["Sr", "9e", 0.5, 0, 0], ["La", "3b", 0, 0, 0.5], ["Y", "9d", 0.5, 0, 0.5], ["Te", "6c", 0, 0, 0.2439], ["Te", "18h", 0.1626, 0.8374, 0.0876]], "relaxed_in": "r²SCAN+rVV10", "starting_structure": "a calculated one from the Alexandria database"}, "ground_state": {"method": "r²SCAN+rVV10", "program": "dft", "energy_above_hull_meV_per_atom": 44, "band_gap_eV": 0.0, "band_gap_with_spin_orbit_eV": 0.0, "magnetic_order": "none"}, "notes_on_the_results": {"notes": ["When HSE06 is made self-consistent with spin–orbit coupling, there is still no gap."]}, "run_times": {"this_property": ["HSE06 single point with band energies (16 atoms, 3×3×3 k-mesh, bands at 6 k-points): 60 s on 16 vCPUs (Intel Xeon).", "r²SCAN+SOC single point with band energies (16 atoms, 4×4×4 k-mesh, with a search for the band edges over many further k-points): 49 s on 16 vCPUs (Intel Xeon).", "HSE06+SOC single point with band energies (16 atoms, 3×3×3 k-mesh, bands at 2 k-points): 8.3 min on 16 vCPUs (Intel Xeon).", "r²SCAN single point (16 atoms, 16 k-points): 17 s on 4 vCPUs (Intel Xeon).", "r²SCAN single point (16 atoms, 6×6×6 k-mesh): 31 s on 16 vCPUs (Intel Xeon).", "r²SCAN single point with band energies (16 atoms, 108 k-points, bands at 60 k-points): 23 s on 16 vCPUs (Intel Xeon).", "Together these used 3.0 vCPU-hours."]}}